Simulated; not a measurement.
{"formula": "LaPtSn3", "space_group": "Cmmm", "property": "Mössbauer parameters", "of": {"nucleus": "119Sn"}, "method": {"name": "r²SCAN", "program": "dft", "known_error": "In our tests its isomer shifts missed 27 measured ones by 0.12 mm/s on average, and its splittings were typically a quarter off, and too large for tin(II)."}, "notes": ["The parameters are for atoms at rest. Velocities are for the γ ray of 23.87 keV. The splitting has the sign of eQVzz, for the excited level's tabulated quadrupole moment Q of −132 mb (Stone, IAEA, INDC(NDS)-0833, 2021). A site's number counts its element's sites in the structure's order.", "The isomer shift is against CaSnO₃ or SnO₂, from the density at the nucleus by a straight line that is fitted to the measured shifts of 27 sites. How well it ranks similar crystals hasn't been tested.", "Spin–orbit coupling is left out, which can move the gradients at and beside Pt and Sn. In our tests it moved some heavy elements' by next to nothing, and Bi's in Bi₂Se₃ by over half.", "The remaining notes are on the crystal's structure and ground state.", "r²SCAN puts grey tin, the reference for Sn, about 0.1 eV per atom too far below white tin, the metal (against the real difference in Mehl et al., arXiv:2010.07168). So a metal's formation energy can be about 0.1 eV too high for each Sn atom, as our fit to measured intermetallics also finds, with a wide scatter. That changes its energy above the hull only where elemental Sn is a competing phase."], "structure": {"cell": {"a": 4.624, "b": 24.687, "c": 4.561}, "sites": [["La", "4i", 0, 0.1672, 0], ["Pt", "4j", 0, 0.3867, 0.5], ["Sn", "4i", 0, 0.4424, 0], ["Sn", "4j", 0, 0.0579, 0.5], ["Sn", "4j", 0, 0.282, 0.5]], "relaxed_in": "r²SCAN", "starting_structure": "a calculated one from the Alexandria database"}, "values": {"sites": {"Sn1": {"isomer_shift_mm_per_s": 1.9, "quadrupole_splitting_mm_per_s": -1.13, "Vzz_1e21_V_per_m2": 13.4, "asymmetry": 0.34, "Vzz_axis": "along a"}, "Sn2": {"isomer_shift_mm_per_s": 1.92, "quadrupole_splitting_mm_per_s": -1.02, "Vzz_1e21_V_per_m2": 12.0, "asymmetry": 0.38, "Vzz_axis": "along c"}, "Sn3": {"isomer_shift_mm_per_s": 1.79, "quadrupole_splitting_mm_per_s": -1.05, "Vzz_1e21_V_per_m2": 12.6, "asymmetry": 0.05, "Vzz_axis": "along a"}}, "mean_isomer_shift_mm_per_s": 1.87}, "ground_state": {"method": "r²SCAN", "program": "dft", "energy_above_hull_meV_per_atom": 11, "magnetic_order": "none"}, "notes_on_the_results": {"notes": ["By Löwdin's projections, Sn1's valence shell holds 1.41 s and 2.65 p electrons, of which the p orbital along the axis of Vzz holds 0.82 electrons, and the two across it 0.91 each on average; Sn2's valence shell holds 1.42 s and 2.65 p electrons, of which the p orbital along the axis of Vzz holds 0.83 electrons, and the two across it 0.91 each on average; Sn3's valence shell holds 1.34 s and 2.92 p electrons, of which the p orbital along the axis of Vzz holds 0.84 electrons, and the two across it 1.04 each on average. These counts move charge from anions to cations, so they compare only between sites with like neighbours, and to about 0.03 electron. In our tests such counts followed large changes of a gradient, but not always those of about 10%. In a few test crystals an s electron was worth about +3.6 mm/s of shift, and a p electron −0.4."]}, "run_times": {"this_property": ["r²SCAN single point with electric field gradients, 2 runs (10 atoms): 17 s (720 k-points) and 32 s (1,620 k-points) on 16 vCPUs (AMD EPYC).", "r²SCAN single point (10 atoms, 336 k-points): 63 s on 4 vCPUs (AMD EPYC).", "Together these used 17 vCPU-minutes."]}}